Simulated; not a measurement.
{"formula": "Pd2PtAg2Au2", "space_group": "C2/m", "property": "orbital make-up of the electronic states", "method": {"name": "r²SCAN, with Löwdin's projections of the states", "program": "our DFT code", "known_error": "In our tests on 61 crystals, our DFT code and VASP agreed within 0.05 eV on a centre and 1 point on a share nine times in ten, but another choice of orbitals often changes a share by 10 to 60% of itself, and typically moves a centre by 0.1 eV, or by 0.3 for an early metal's d and 0.7 for a metal's p."}, "notes": ["Our DFT code projects the states on free atoms' orbitals, made orthogonal by Löwdin's method, and our own script averages over energy, so counts and shares are approximate.", "A shell's centre is the mean energy of the middle 80% of its filled states, over all its element's atoms, and its marks are the means around their 10% and 90% points. Its count includes its share of the bonds, so a formally empty shell has one too.", "Energies are from the Fermi level, and states are counted down to −12 eV. A shell may have gaps between its marks, so its centre is a mean and needn't be a level. Weight in a distant band can pull a mark far out, and the centre too.", "Densities of states are of both spins, and are converged to about 5%, except beside narrow peaks and in dips. Those at the Fermi level are averaged over about 0.1 eV, so beside a steep edge they take in its tail.", "The rest of the states lies in shells that aren't named, such as most elements' outer s, or in no orbital, as between the atoms. Most metals' empty p shells aren't projected on, so their neighbours' counts and shares take in part of that weight.", "These states are calculated without spin–orbit coupling, which would split Au 5d and Pt 5d."], "values": {"filled_shells": {"Pd 4d": {"electrons_per_atom": 9.4, "centre_eV": -2.21, "lower_mark_eV": -4.7, "upper_mark_eV": -0.6}, "Pt 5d": {"electrons_per_atom": 9.2, "centre_eV": -2.35, "lower_mark_eV": -4.9, "upper_mark_eV": -0.5}, "Ag 4d": {"electrons_per_atom": 9.8, "centre_eV": -4.35, "lower_mark_eV": -5.8, "upper_mark_eV": -2.3}, "Au 5d": {"electrons_per_atom": 9.8, "centre_eV": -4.13, "lower_mark_eV": -5.9, "upper_mark_eV": -1.9}}, "states_at_the_fermi_level_per_eV_per_atom": 0.44, "mean_states_per_eV_per_atom_in_ranges_from_the_fermi_level": {"−1.5 to 0 eV": 1.26, "−0.3 to 0 eV": 0.67, "0 to 0.3 eV": 0.34, "0 to 1.5 eV": 0.3}, "shares_at_the_fermi_level_percent": {"Pd 4d": 41, "Pt 5d": 30, "Au 5d": 5, "Ag 4d": 3, "the rest": 21}, "states_at_the_fermi_level_per_eV_per_atom_of_its_element": {"Pd 4d": 0.62, "Pt 5d": 0.94, "Ag 4d": 0.051, "Au 5d": 0.07}}, "structure": {"cell": {"a": 8.921, "b": 4.076, "c": 6.344, "beta": 98.57}, "sites": [["Pd", "4i", 0.283, 0, 0.8611], ["Pt", "2a", 0, 0, 0], ["Ag", "4i", 0.4308, 0, 0.2798], ["Au", "4i", 0.1443, 0, 0.423]], "relaxed_in": "r²SCAN", "starting_structure": "a calculated one from the Alexandria database"}, "ground_state": {"method": "r²SCAN", "program": "our DFT code", "energy_above_hull_meV_per_atom": 39, "magnetic_order": "none"}, "notes_on_the_results": {"notes": ["Within 1.5 eV of the Fermi level the density of states, per eV and atom and averaged over about 0.1 eV, is highest (1.69) at −1.25 eV. Within 1.5 eV of the Fermi level it is lowest (0.26) at the upper end of that range."]}, "run_times": {"this_property": ["Our DFT code, r²SCAN single point with density of states (7 atoms, 600 k-points, 3,564-point k-mesh for the density of states): 43 s on 16 vCPUs (AMD EPYC)."]}}